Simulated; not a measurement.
{"formula": "Rb2EuCl4", "space_group": "I4/mmm", "property": "magnetic ordering temperature, exchange couplings and magnons", "method": {"name": "r²SCAN+U (U = 5.4 eV on Eu) linear response, with a classical Monte Carlo", "program": "The DFT code and UppASD 6.0.2", "known_error": "It gave 0.5 to 2.9 times the measured one, and came within a quarter for none."}, "notes": ["These values belong to the calculated collinear order, which may well not be the real one, and another order would have others.", "The spins are turned slightly, with all the electrons free to relax, and the energy is mapped on E = −Σ J e·e over pairs of unit vectors, so a positive J favours parallel spins.", "The model leaves out anisotropy, which can hold a collinear order against a small gain.", "The Curie–Weiss temperature is much rougher than an ordering temperature, and can have the wrong sign where couplings compete.", "A coupling's neighbours are the number of such pairs that an atom of its first site has, on average.", "With the same couplings, quantum spins S would have mean-field and Curie–Weiss temperatures (S + 1)/S times as large as these classical ones.", "The model leaves out the spins' dipolar energy, which matters where they order at a few kelvin.", "With a U the couplings and magnons may still be too strong. Classical spins order too low, which can hide that in the temperature.", "The remaining notes are on the crystal's structure and ground state.", "r²SCAN can make the volume of a compound of divalent Eu 5% too small.", "r²SCAN puts europium's filled 4f states too high, so the real gap may be much wider than r²SCAN's.", "r²SCAN+rVV10 can choose the wrong magnetic order, or give one to a crystal that really has none."], "caution": "Some of these results are doubtful; see the notes after them.", "values": {"curie_temperature_K": null, "mean_field_temperature_K": null, "curie_weiss_temperature_K": -2.0, "model_keeps_the_order": false, "magnon_bandwidth_meV": null, "mean_spins_with_what_they_induce_μB": {"Eu": 7.0}, "chief_couplings": [{"pair": "Eu–Eu", "distance_Å": 5.51, "neighbours": 4, "J_meV": -0.13}]}, "structure": {"cell": {"a": 5.51, "c": 16.507}, "sites": [["Rb", "4e", 0, 0, 0.3609], ["Eu", "2a", 0, 0, 0], ["Cl", "4c", 0, 0.5, 0], ["Cl", "4e", 0, 0, 0.17]], "relaxed_in": "r²SCAN+rVV10", "starting_structure": "a calculated one from the Open Quantum Materials Database"}, "ground_state": {"method": "r²SCAN+rVV10", "program": "dft", "energy_above_hull_meV_per_atom": 81, "magnetic_order": "ferromagnetic", "kind_of_order_is_decided_in_this_method": false}, "notes_on_the_results": {"notes": ["Europium's couplings are weak, so they can be sensitive to the PAW data, to the U, and to the orbitals on which that acts, which here are orthogonalised pseudo-atomic ones.", "In this calculation it is an insulator.", "All of one atom's couplings add up to: Eu −0.52 meV. The model fades them out between 7 and 14 Å, and each sum is of the faded ones, though the chief couplings are given whole.", "Cooled in UppASD, the model ends in a spiral or canted state, 0.52 meV per spin below this order. In that state the Eu–Eu pairs at 5.51 Å that are parallel in this order have a mean cosine of −1.00, and the Eu–Eu pairs at 9.13 Å that are parallel in this order have a mean cosine of 0.00.", "In a classical Monte Carlo (UppASD) the cooled state orders at 0.86 K, against 2.1 K in mean field. Since that state isn't the collinear order that was calculated, neither of its temperatures is given as a value. Couplings from small turns may not hold so far from the calculated order, so they suggest only that turning some spins would lower it. In one direction its order has next to no stiffness, since its layers or chains are hardly coupled or since couplings cancel, and a lone layer or chain of such spins never quite orders. So the Monte Carlo's figure is only an estimate: the temperature at which the order spreads across the finite sample that was simulated, or across one of its layers. Whether and where the real crystal orders would depend on its anisotropy and on quantum fluctuations, which are left out.", "The response is on a k-mesh of 72 points, with a smearing of 0.05 eV.", "The remaining notes are on the crystal's structure and ground state.", "The magnetic order is undecided, since the lowest states are too close to rank with confidence."]}, "run_times": {"this_property": ["r²SCAN+U single point (7 atoms, 75 k-points, spin-polarised, light settings): 13 s on 4 vCPUs (Intel Xeon).", "r²SCAN+U single point with exchange couplings (7 atoms, 72 k-points, spin-polarised): 2.1 min on 4 vCPUs (Intel Xeon).", "UppASD, classical Heisenberg Monte Carlo temperature scan with the model's ground state (1 spin and 22 couplings per cell, supercells of some thousands of spins): 5.9 min on 2 vCPUs (AMD EPYC).", "Together these used 21 vCPU-minutes."]}}